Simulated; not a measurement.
{"series": "A molecule breaks one of a surface atom's bonds (the etchant: H₂O; the proton's relay: none; the surface: amorphous SiO₂ with 1.4 free OH per nm²; the site: 2; the atom's end groups at first: F; the kind of bond: one to the solid; the earlier steps' gas: HF)", "what_changes": "the number of earlier steps on that atom", "about": "These values are gathered from the members' own records, and the series may have further members that aren't given here. A pair of members is compared in the methods that have both. The methods disagree on it if two put it in opposite orders, each by more than any stated margin, and it's otherwise too close to tell if one is within that margin. Signs are counted likewise. A percentage is null where the mean size is within the margin. Agreement between methods doesn't show that they're right.", "quantities": [{"quantity": "the barrier from the lowest earlier minimum on the surface to the saddle, in eV", "methods_and_checks": ["Plane-wave PAW DFT on slabs in VASP 6.6.1, with no zero-point terms. A learned potential proposed the structures, r²SCAN+rVV10 converged them, and any other method is a single point on those. Where 17 saddles from the same search were set against experiments, mostly for small molecules on silicon and metals, r²SCAN+rVV10's energy from the gas was off by 0.38 eV on average (70% of their mean size), and too low in 16. Against seven measured activation energies of eliminations from silanes, halodisilanes and germanes in the gas, r²SCAN+rVV10 with zero-point terms was off by 0.18 eV on average (8%), and missed our mark on the changes between like reactions (0.28 eV off, or about 100% of their mean size). On those molecules ωB97M-V (7%) and CCSD(T) (5%) met our marks. The highest step of one atom's removal didn't predict the measured activation energies of eight whole etches of Si and SiO₂, and missed our mark. Three of those, all by halogens or their atoms, had a stage for which no path to a stable product was found, and the other five were off by 0.8 eV on average (about 80%). These checks, and any counts of repeated searches, are from calculations in our DFT code, another code. The quickest 26 of 28 steps that were searched afresh in both codes had the same sort of outcome, though in one a search found only a part of the path. Their r²SCAN+rVV10 barriers and other energies differed by a mean 0.018 eV (under 2%), and by at most 0.05 eV but for two reaction energies (0.13 and 0.28 eV), whose searches probably found different products. The other 2 weren't compared. RPBE has no dispersion term, so can put a state that dispersion binds, as it does a large adsorbed molecule, far too high. The methods' agreement is therefore also counted without it. A value “on a cluster” is a hybrid's on the slab, corrected to the named method on a cluster that is cut from it, and so isn't independent of that hybrid's."], "members": [{"member": "0, (*O)₃SiF, bond to *O (a back bond)", "note": "Its own record lists a doubt. Its adsorbed state has a molecule bonded to another atom than the reacting one, and a rise from there includes any release of that.", "r²SCAN+rVV10": 1.36, "HSE06-D3(BJ)": 1.37, "rev-vdW-DF2": 1.3, "RPBE": 1.57, "ωB97M-V on a cluster": 1.4}, {"member": "1, (*O)₂SiF₂, bond to *O (a back bond)", "note": "Its own record lists a doubt. ", "r²SCAN+rVV10": 1.07, "CCSD(T) on a cluster": 1.2, "HSE06-D3(BJ)": 1.05, "rev-vdW-DF2": 0.96, "RPBE": 0.95, "ωB97M-V on a cluster": 1.14}, {"member": "2, (*O)SiF₃, bond to *O (a back bond)", "note": "Its own record lists a doubt. ", "r²SCAN+rVV10": 1.02, "HSE06-D3(BJ)": 1.05, "rev-vdW-DF2": 0.93, "RPBE": 1.2, "ωB97M-V on a cluster": 1.15}], "agreement": {"margin": 0.03, "all methods but RPBE and ωB97M-V on a cluster and CCSD(T) on a cluster": {"on_each_member's_sign": {"agree": 3, "disagree": 0}, "on_each_pair's_order": {"agree": 2, "disagree": 0, "too_close_to_tell": 1}}, "all methods": {"on_each_member's_sign": {"agree": 3, "disagree": 0}, "on_each_pair's_order": {"agree": 2, "disagree": 1}}, "HSE06-D3(BJ) against r²SCAN+rVV10": {"on_each_member's_sign": {"agree": 3, "disagree": 0}, "on_each_pair's_order": {"agree": 2, "disagree": 0, "too_close_to_tell": 1}, "mean_difference": 0.00667, "mean_absolute_difference_as_percent_of_the_mean_size": 1.7, "mean_absolute_difference_in_changes_between_members_as_percent_of_their_mean_size": 14.7}, "rev-vdW-DF2 against r²SCAN+rVV10": {"on_each_member's_sign": {"agree": 3, "disagree": 0}, "on_each_pair's_order": {"agree": 2, "disagree": 0, "too_close_to_tell": 1}, "mean_difference": -0.0867, "mean_absolute_difference_as_percent_of_the_mean_size": 7.5, "mean_absolute_difference_in_changes_between_members_as_percent_of_their_mean_size": 14.7}, "RPBE against r²SCAN+rVV10": {"on_each_member's_sign": {"agree": 3, "disagree": 0}, "on_each_pair's_order": {"agree": 2, "disagree": 1}, "mean_difference": 0.09, "mean_absolute_difference_as_percent_of_the_mean_size": 14.8, "mean_absolute_difference_in_changes_between_members_as_percent_of_their_mean_size": 97.1}, "ωB97M-V on a cluster against r²SCAN+rVV10": {"on_each_member's_sign": {"agree": 3, "disagree": 0}, "on_each_pair's_order": {"agree": 2, "disagree": 0, "too_close_to_tell": 1}, "mean_difference": 0.08, "mean_absolute_difference_as_percent_of_the_mean_size": 7.0, "mean_absolute_difference_in_changes_between_members_as_percent_of_their_mean_size": 26.5}}}, {"quantity": "the largest rise on the whole way from the reactants to the products, any desorption included, in eV", "methods_and_checks": ["Plane-wave PAW DFT on slabs in VASP 6.6.1, with no zero-point terms. A learned potential proposed the structures, r²SCAN+rVV10 converged them, and any other method is a single point on those. Where 17 saddles from the same search were set against experiments, mostly for small molecules on silicon and metals, r²SCAN+rVV10's energy from the gas was off by 0.38 eV on average (70% of their mean size), and too low in 16. Against seven measured activation energies of eliminations from silanes, halodisilanes and germanes in the gas, r²SCAN+rVV10 with zero-point terms was off by 0.18 eV on average (8%), and missed our mark on the changes between like reactions (0.28 eV off, or about 100% of their mean size). On those molecules ωB97M-V (7%) and CCSD(T) (5%) met our marks. The highest step of one atom's removal didn't predict the measured activation energies of eight whole etches of Si and SiO₂, and missed our mark. Three of those, all by halogens or their atoms, had a stage for which no path to a stable product was found, and the other five were off by 0.8 eV on average (about 80%). These checks, and any counts of repeated searches, are from calculations in our DFT code, another code. The quickest 26 of 28 steps that were searched afresh in both codes had the same sort of outcome, though in one a search found only a part of the path. Their r²SCAN+rVV10 barriers and other energies differed by a mean 0.018 eV (under 2%), and by at most 0.05 eV but for two reaction energies (0.13 and 0.28 eV), whose searches probably found different products. The other 2 weren't compared. RPBE has no dispersion term, so can put a state that dispersion binds, as it does a large adsorbed molecule, far too high. The methods' agreement is therefore also counted without it. A value “on a cluster” is a hybrid's on the slab, corrected to the named method on a cluster that is cut from it, and so isn't independent of that hybrid's."], "members": [{"member": "0, (*O)₃SiF, bond to *O (a back bond)", "note": "Its own record lists a doubt. Its adsorbed state has a molecule bonded to another atom than the reacting one, and a rise from there includes any release of that.", "r²SCAN+rVV10": 1.36, "HSE06-D3(BJ)": 1.37, "rev-vdW-DF2": 1.3, "RPBE": 1.57, "ωB97M-V on a cluster": 1.4}, {"member": "1, (*O)₂SiF₂, bond to *O (a back bond)", "note": "Its own record lists a doubt. ", "r²SCAN+rVV10": 1.07, "CCSD(T) on a cluster": 1.2, "HSE06-D3(BJ)": 1.05, "rev-vdW-DF2": 0.96, "RPBE": 1.1, "ωB97M-V on a cluster": 1.14}, {"member": "2, (*O)SiF₃, bond to *O (a back bond)", "note": "Its own record lists a doubt. ", "r²SCAN+rVV10": 1.02, "HSE06-D3(BJ)": 1.05, "rev-vdW-DF2": 0.93, "RPBE": 1.2, "ωB97M-V on a cluster": 1.15}], "agreement": {"margin": 0.03, "all methods but RPBE and ωB97M-V on a cluster and CCSD(T) on a cluster": {"on_each_member's_sign": {"agree": 3, "disagree": 0}, "on_each_pair's_order": {"agree": 2, "disagree": 0, "too_close_to_tell": 1}}, "all methods": {"on_each_member's_sign": {"agree": 3, "disagree": 0}, "on_each_pair's_order": {"agree": 2, "disagree": 1}}, "HSE06-D3(BJ) against r²SCAN+rVV10": {"on_each_member's_sign": {"agree": 3, "disagree": 0}, "on_each_pair's_order": {"agree": 2, "disagree": 0, "too_close_to_tell": 1}, "mean_difference": 0.00667, "mean_absolute_difference_as_percent_of_the_mean_size": 1.7, "mean_absolute_difference_in_changes_between_members_as_percent_of_their_mean_size": 14.7}, "rev-vdW-DF2 against r²SCAN+rVV10": {"on_each_member's_sign": {"agree": 3, "disagree": 0}, "on_each_pair's_order": {"agree": 2, "disagree": 0, "too_close_to_tell": 1}, "mean_difference": -0.0867, "mean_absolute_difference_as_percent_of_the_mean_size": 7.5, "mean_absolute_difference_in_changes_between_members_as_percent_of_their_mean_size": 14.7}, "RPBE against r²SCAN+rVV10": {"on_each_member's_sign": {"agree": 3, "disagree": 0}, "on_each_pair's_order": {"agree": 2, "disagree": 1}, "mean_difference": 0.14, "mean_absolute_difference_as_percent_of_the_mean_size": 12.2, "mean_absolute_difference_in_changes_between_members_as_percent_of_their_mean_size": 52.9}, "ωB97M-V on a cluster against r²SCAN+rVV10": {"on_each_member's_sign": {"agree": 3, "disagree": 0}, "on_each_pair's_order": {"agree": 2, "disagree": 0, "too_close_to_tell": 1}, "mean_difference": 0.08, "mean_absolute_difference_as_percent_of_the_mean_size": 7.0, "mean_absolute_difference_in_changes_between_members_as_percent_of_their_mean_size": 26.5}}}, {"quantity": "the saddle's energy from the gas, in eV", "methods_and_checks": ["Plane-wave PAW DFT on slabs in VASP 6.6.1, with no zero-point terms. A learned potential proposed the structures, r²SCAN+rVV10 converged them, and any other method is a single point on those. Where 17 saddles from the same search were set against experiments, mostly for small molecules on silicon and metals, r²SCAN+rVV10's energy from the gas was off by 0.38 eV on average (70% of their mean size), and too low in 16. Against seven measured activation energies of eliminations from silanes, halodisilanes and germanes in the gas, r²SCAN+rVV10 with zero-point terms was off by 0.18 eV on average (8%), and missed our mark on the changes between like reactions (0.28 eV off, or about 100% of their mean size). On those molecules ωB97M-V (7%) and CCSD(T) (5%) met our marks. The highest step of one atom's removal didn't predict the measured activation energies of eight whole etches of Si and SiO₂, and missed our mark. Three of those, all by halogens or their atoms, had a stage for which no path to a stable product was found, and the other five were off by 0.8 eV on average (about 80%). These checks, and any counts of repeated searches, are from calculations in our DFT code, another code. The quickest 26 of 28 steps that were searched afresh in both codes had the same sort of outcome, though in one a search found only a part of the path. Their r²SCAN+rVV10 barriers and other energies differed by a mean 0.018 eV (under 2%), and by at most 0.05 eV but for two reaction energies (0.13 and 0.28 eV), whose searches probably found different products. The other 2 weren't compared. RPBE has no dispersion term, so can put a state that dispersion binds, as it does a large adsorbed molecule, far too high. The methods' agreement is therefore also counted without it. A value “on a cluster” is a hybrid's on the slab, corrected to the named method on a cluster that is cut from it, and so isn't independent of that hybrid's."], "members": [{"member": "0, (*O)₃SiF, bond to *O (a back bond)", "note": "Its own record lists a doubt. Its adsorbed state has a molecule bonded to another atom than the reacting one, and a rise from there includes any release of that.", "r²SCAN+rVV10": 0.41, "HSE06-D3(BJ)": 0.52, "rev-vdW-DF2": 0.52, "RPBE": 1.28, "ωB97M-V on a cluster": 0.53}, {"member": "1, (*O)₂SiF₂, bond to *O (a back bond)", "note": "Its own record lists a doubt.", "r²SCAN+rVV10": 0.62, "CCSD(T) on a cluster": 0.85, "HSE06-D3(BJ)": 0.7, "rev-vdW-DF2": 0.61, "RPBE": 1.1, "ωB97M-V on a cluster": 0.74}, {"member": "2, (*O)SiF₃, bond to *O (a back bond)", "note": "Its own record lists a doubt.", "r²SCAN+rVV10": 0.39, "HSE06-D3(BJ)": 0.53, "rev-vdW-DF2": 0.39, "RPBE": 1.19, "ωB97M-V on a cluster": 0.58}], "agreement": {"margin": 0.03, "all methods but RPBE and ωB97M-V on a cluster and CCSD(T) on a cluster": {"on_each_member's_sign": {"agree": 3, "disagree": 0}, "on_each_pair's_order": {"agree": 2, "disagree": 0, "too_close_to_tell": 1}}, "all methods": {"on_each_member's_sign": {"agree": 3, "disagree": 0}, "on_each_pair's_order": {"agree": 0, "disagree": 3}}, "HSE06-D3(BJ) against r²SCAN+rVV10": {"on_each_member's_sign": {"agree": 3, "disagree": 0}, "on_each_pair's_order": {"agree": 2, "disagree": 0, "too_close_to_tell": 1}, "mean_difference": 0.11, "mean_absolute_difference_as_percent_of_the_mean_size": 23.2, "mean_absolute_difference_in_changes_between_members_as_percent_of_their_mean_size": 26.1}, "rev-vdW-DF2 against r²SCAN+rVV10": {"on_each_member's_sign": {"agree": 3, "disagree": 0}, "on_each_pair's_order": {"agree": 2, "disagree": 0, "too_close_to_tell": 1}, "mean_difference": 0.0333, "mean_absolute_difference_as_percent_of_the_mean_size": 8.5, "mean_absolute_difference_in_changes_between_members_as_percent_of_their_mean_size": 52.2}, "RPBE against r²SCAN+rVV10": {"on_each_member's_sign": {"agree": 3, "disagree": 0}, "on_each_pair's_order": {"agree": 0, "disagree": 2, "too_close_to_tell": 1}, "mean_difference": 0.717, "mean_absolute_difference_as_percent_of_the_mean_size": 151.4, "mean_absolute_difference_in_changes_between_members_as_percent_of_their_mean_size": 169.6}, "ωB97M-V on a cluster against r²SCAN+rVV10": {"on_each_member's_sign": {"agree": 3, "disagree": 0}, "on_each_pair's_order": {"agree": 2, "disagree": 0, "too_close_to_tell": 1}, "mean_difference": 0.143, "mean_absolute_difference_as_percent_of_the_mean_size": 30.3, "mean_absolute_difference_in_changes_between_members_as_percent_of_their_mean_size": 30.4}}}, {"quantity": "the adsorption energy, in eV", "methods_and_checks": ["Plane-wave PAW DFT on slabs in VASP 6.6.1, with no zero-point terms. A learned potential proposed the structures, r²SCAN+rVV10 converged them, and any other method is a single point on those. Where 17 saddles from the same search were set against experiments, mostly for small molecules on silicon and metals, r²SCAN+rVV10's energy from the gas was off by 0.38 eV on average (70% of their mean size), and too low in 16. Against seven measured activation energies of eliminations from silanes, halodisilanes and germanes in the gas, r²SCAN+rVV10 with zero-point terms was off by 0.18 eV on average (8%), and missed our mark on the changes between like reactions (0.28 eV off, or about 100% of their mean size). On those molecules ωB97M-V (7%) and CCSD(T) (5%) met our marks. The highest step of one atom's removal didn't predict the measured activation energies of eight whole etches of Si and SiO₂, and missed our mark. Three of those, all by halogens or their atoms, had a stage for which no path to a stable product was found, and the other five were off by 0.8 eV on average (about 80%). These checks, and any counts of repeated searches, are from calculations in our DFT code, another code. The quickest 26 of 28 steps that were searched afresh in both codes had the same sort of outcome, though in one a search found only a part of the path. Their r²SCAN+rVV10 barriers and other energies differed by a mean 0.018 eV (under 2%), and by at most 0.05 eV but for two reaction energies (0.13 and 0.28 eV), whose searches probably found different products. The other 2 weren't compared. RPBE has no dispersion term, so can put a state that dispersion binds, as it does a large adsorbed molecule, far too high. The methods' agreement is therefore also counted without it. A value “on a cluster” is a hybrid's on the slab, corrected to the named method on a cluster that is cut from it, and so isn't independent of that hybrid's."], "members": [{"member": "0, (*O)₃SiF, bond to *O (a back bond)", "note": "Its own record lists a doubt. Its adsorbed state has a molecule bonded to another atom than the reacting one, and a rise from there includes any release of that.", "r²SCAN+rVV10": -0.95, "HSE06-D3(BJ)": -0.84, "rev-vdW-DF2": -0.78, "RPBE": -0.29, "ωB97M-V on a cluster": -0.87}, {"member": "1, (*O)₂SiF₂, bond to *O (a back bond)", "note": "Its own record lists a doubt. ", "r²SCAN+rVV10": -0.45, "CCSD(T) on a cluster": -0.35, "HSE06-D3(BJ)": -0.35, "rev-vdW-DF2": -0.35, "RPBE": 0.15, "ωB97M-V on a cluster": -0.4}, {"member": "2, (*O)SiF₃, bond to *O (a back bond)", "note": "Its own record lists a doubt. ", "r²SCAN+rVV10": -0.63, "HSE06-D3(BJ)": -0.52, "rev-vdW-DF2": -0.54, "RPBE": -0.02, "ωB97M-V on a cluster": -0.57}], "agreement": {"margin": 0.03, "all methods but RPBE and ωB97M-V on a cluster and CCSD(T) on a cluster": {"on_each_member's_sign": {"agree": 3, "disagree": 0}, "on_each_pair's_order": {"agree": 3, "disagree": 0}}, "all methods": {"on_each_member's_sign": {"agree": 1, "disagree": 1, "too_close_to_tell": 1}, "on_each_pair's_order": {"agree": 3, "disagree": 0}}, "HSE06-D3(BJ) against r²SCAN+rVV10": {"on_each_member's_sign": {"agree": 3, "disagree": 0}, "on_each_pair's_order": {"agree": 3, "disagree": 0}, "mean_difference": 0.107, "mean_absolute_difference_as_percent_of_the_mean_size": 15.8, "mean_absolute_difference_in_changes_between_members_as_percent_of_their_mean_size": 2.0}, "rev-vdW-DF2 against r²SCAN+rVV10": {"on_each_member's_sign": {"agree": 3, "disagree": 0}, "on_each_pair's_order": {"agree": 3, "disagree": 0}, "mean_difference": 0.12, "mean_absolute_difference_as_percent_of_the_mean_size": 17.7, "mean_absolute_difference_in_changes_between_members_as_percent_of_their_mean_size": 16.0}, "RPBE against r²SCAN+rVV10": {"on_each_member's_sign": {"agree": 1, "disagree": 1, "too_close_to_tell": 1}, "on_each_pair's_order": {"agree": 3, "disagree": 0}, "mean_difference": 0.623, "mean_absolute_difference_as_percent_of_the_mean_size": 92.1, "mean_absolute_difference_in_changes_between_members_as_percent_of_their_mean_size": 12.0}, "ωB97M-V on a cluster against r²SCAN+rVV10": {"on_each_member's_sign": {"agree": 3, "disagree": 0}, "on_each_pair's_order": {"agree": 3, "disagree": 0}, "mean_difference": 0.0633, "mean_absolute_difference_as_percent_of_the_mean_size": 9.4, "mean_absolute_difference_in_changes_between_members_as_percent_of_their_mean_size": 6.0}}}, {"quantity": "the reaction energy, in eV", "methods_and_checks": ["Plane-wave PAW DFT on slabs in VASP 6.6.1, with no zero-point terms. A learned potential proposed the structures, r²SCAN+rVV10 converged them, and any other method is a single point on those. Where 17 saddles from the same search were set against experiments, mostly for small molecules on silicon and metals, r²SCAN+rVV10's energy from the gas was off by 0.38 eV on average (70% of their mean size), and too low in 16. Against seven measured activation energies of eliminations from silanes, halodisilanes and germanes in the gas, r²SCAN+rVV10 with zero-point terms was off by 0.18 eV on average (8%), and missed our mark on the changes between like reactions (0.28 eV off, or about 100% of their mean size). On those molecules ωB97M-V (7%) and CCSD(T) (5%) met our marks. The highest step of one atom's removal didn't predict the measured activation energies of eight whole etches of Si and SiO₂, and missed our mark. Three of those, all by halogens or their atoms, had a stage for which no path to a stable product was found, and the other five were off by 0.8 eV on average (about 80%). These checks, and any counts of repeated searches, are from calculations in our DFT code, another code. The quickest 26 of 28 steps that were searched afresh in both codes had the same sort of outcome, though in one a search found only a part of the path. Their r²SCAN+rVV10 barriers and other energies differed by a mean 0.018 eV (under 2%), and by at most 0.05 eV but for two reaction energies (0.13 and 0.28 eV), whose searches probably found different products. The other 2 weren't compared. RPBE has no dispersion term, so can put a state that dispersion binds, as it does a large adsorbed molecule, far too high. The methods' agreement is therefore also counted without it. A value “on a cluster” is a hybrid's on the slab, corrected to the named method on a cluster that is cut from it, and so isn't independent of that hybrid's."], "members": [{"member": "0, (*O)₃SiF, bond to *O (a back bond)", "note": "Its own record lists a doubt. Its adsorbed state has a molecule bonded to another atom than the reacting one, and a rise from there includes any release of that.", "r²SCAN+rVV10": -1.88, "HSE06-D3(BJ)": -1.82, "rev-vdW-DF2": -1.59, "RPBE": -1.2, "ωB97M-V on a cluster": -1.81}, {"member": "1, (*O)₂SiF₂, bond to *O (a back bond)", "note": "Its own record lists a doubt. It's to the lowest product found, which is at another bond or site than the path. The path's own is -0.11 eV in r²SCAN+rVV10.", "r²SCAN+rVV10": -0.49, "HSE06-D3(BJ)": -0.53, "rev-vdW-DF2": -0.54, "RPBE": -0.5}, {"member": "2, (*O)SiF₃, bond to *O (a back bond)", "note": "Its own record lists a doubt. It's to the lowest product found. The path's own is +0.30 eV in r²SCAN+rVV10.", "r²SCAN+rVV10": 0.24, "HSE06-D3(BJ)": 0.28, "rev-vdW-DF2": 0.18, "RPBE": -0.1}], "agreement": {"margin": 0.03, "all methods but RPBE and ωB97M-V on a cluster": {"on_each_member's_sign": {"agree": 3, "disagree": 0}, "on_each_pair's_order": {"agree": 3, "disagree": 0}}, "all methods": {"on_each_member's_sign": {"agree": 2, "disagree": 1}, "on_each_pair's_order": {"agree": 3, "disagree": 0}}, "HSE06-D3(BJ) against r²SCAN+rVV10": {"on_each_member's_sign": {"agree": 3, "disagree": 0}, "on_each_pair's_order": {"agree": 3, "disagree": 0}, "mean_difference": 0.02, "mean_absolute_difference_as_percent_of_the_mean_size": 5.4, "mean_absolute_difference_in_changes_between_members_as_percent_of_their_mean_size": 4.7}, "rev-vdW-DF2 against r²SCAN+rVV10": {"on_each_member's_sign": {"agree": 3, "disagree": 0}, "on_each_pair's_order": {"agree": 3, "disagree": 0}, "mean_difference": 0.06, "mean_absolute_difference_as_percent_of_the_mean_size": 15.3, "mean_absolute_difference_in_changes_between_members_as_percent_of_their_mean_size": 16.5}, "RPBE against r²SCAN+rVV10": {"on_each_member's_sign": {"agree": 2, "disagree": 1}, "on_each_pair's_order": {"agree": 3, "disagree": 0}, "mean_difference": 0.11, "mean_absolute_difference_as_percent_of_the_mean_size": 39.5, "mean_absolute_difference_in_changes_between_members_as_percent_of_their_mean_size": 48.1}}}]}